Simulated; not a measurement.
{"formula": "USc2NbC4", "space_group": "P2/m", "property": "plasma frequency and Fermi velocity", "method": {"name": "r²SCAN", "program": "The DFT code and BoltzTraP2 26.3.1", "known_error": "In our tests on 28 metals, its plasma frequencies missed the measured ones by 13% in the median and were mostly too high, most of all in the magnets Fe and FeSn, at 1.7 and 2.6 times the measured."}, "notes": ["BoltzTraP2 interpolated the bands from 540 irreducible k-points. The sums over the Fermi surface are at 300 K, without spin–orbit coupling. The plasma frequency is Drude's, unscreened. All electrons are taken to have one mean free path λ, which isn't calculated. Correlations that make electrons heavier are left out.", "In reality an actinide's 5f bands are much changed by spin–orbit coupling and by correlation, which are left out, so these figures are only a rough guide wherever those bands reach the Fermi level.", "The remaining notes are on the crystal's structure and ground state.", "In our tests against measurement, r²SCAN bound uranium's carbides too weakly, by 0.05 to 0.3 eV per atom, and most where they have least carbon.", "DFT can miss strong correlation in the 5f bands of uranium, so the real states at the Fermi level may be quite different."], "values": {"plasma_frequency_eV": 3.19, "rms_fermi_velocity_1e5_m_per_s": 3.28, "resistivity_times_mean_free_path_1e-16_ohm_m2": 17.0, "lowest_plasma_frequency_eV": 2.61, "highest_plasma_frequency_eV": 3.5, "resistivity_times_mean_free_path_along_best_axis_1e-16_ohm_m2": 14.7, "resistivity_times_mean_free_path_along_worst_axis_1e-16_ohm_m2": 24.1}, "structure": {"cell": {"a": 5.69, "b": 3.327, "c": 5.794, "beta": 109.22}, "sites": [["U", "1a", 0, 0, 0], ["Sc", "1e", 0.5, 0.5, 0], ["Sc", "1g", 0.5, 0, 0.5], ["Nb", "1f", 0, 0.5, 0.5], ["C", "2m", 0.2331, 0, 0.7432], ["C", "2n", 0.2342, 0.5, 0.2548]], "relaxed_in": "r²SCAN", "starting_structure": "a calculated one from the Alexandria database"}, "ground_state": {"method": "r²SCAN", "program": "dft", "energy_above_hull_meV_per_atom": 7, "magnetic_order": "none"}, "notes_on_the_results": {"notes": ["The plasma frequency is 3.50 eV at 2° from a, 3.38 along b and 2.61 at 2° from the normal to the ab plane, with a root mean square of 3.19. On their own k-mesh, these sums have 0.47 states per eV and atom at the Fermi level.", "The resistivity times λ is 14.7 × 10⁻¹⁶ Ω m² along b, 14.9 at 4° from a and 24.1 at 4° from the normal to the ab plane, with a harmonic mean of 17.0."]}, "run_times": {"this_property": ["r²SCAN single point with band energies, 3 runs (8 atoms, 420 k-points): from 10 s (bands at 540 k-points) to 15 s (bands at 320 k-points) on 16 vCPUs (Intel Xeon), summing to 36 s.", "BoltzTraP2, band interpolation and Boltzmann transport, 2 runs (8 atoms, 4 bands): 2 s (200 irreducible k-points) and 3 s (540 irreducible k-points) on 4 vCPUs (AMD EPYC).", "Together these used 9.9 vCPU-minutes."]}}